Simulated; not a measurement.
{"formula": "HfO2", "space_group": "P4_2/nmc", "property": "a dopant's or impurity's charge states, levels and formation energy", "of": {"defect": "Sc on Hf's site"}, "series": ["Guests on Hf's site in HfO2 (P4_2/nmc)", "Sc on Hf's site in different crystals"], "results": {"r²SCAN": {"method": {"name": "r²SCAN supercell at one k-point, searched from several starting structures in PBEsol, corrected for its size, and set against HSE06's band edges, with the energies of the states that are stable or nearly so from a larger supercell of 144 atoms", "program": "VASP 6.6.1 for the supercells and the alignment of the band edges, and our DFT code for the host's permittivities, gap in HSE06 and competing phases, with our own scripts for the search, the relaxations and the size correction", "known_error": "As it's run here, 23 levels of single acceptors were 0.20 eV from measured ones on average, or 48% of their mean depth, and mostly too deep. It gave no value for 1 more, which may be the harder ones. The tests of the method as it's run here weren't blind: the calculation, and our rules for which values count, were refined after results on those cases had been seen, though nothing was fitted to them. With earlier builds and no larger supercell, a blind test missed our pass mark on 15 acceptors, whose depths were 0.20 eV from measured ones on average (75% of the mean depth), and mostly too large. Formation energies were checked only for 8 interstitial 3d metals in Si, and were 0.43 eV (16%) from measured ones on average, and mostly too low.", "formation_energies": "They are VASP's, all lowered by 0.26 eV, which is our DFT code's difference from it on single points at a charge of −1, each with its own elements. That is because VASP's PAW files here are lighter."}, "values": {"host_band_gap_in_HSE06_eV": 6.37, "stable_charges": [1, -1], "transition_levels": [{"charges": "+1/-1", "above_valence_band_eV": 1.4, "below_conduction_band_eV": 4.97}], "formation_energy_with_fermi_level_at_valence_band_top_eV": {"+1": -0.06, "0": 1.88, "-1": 2.73}, "formation_energy_with_fermi_level_in_mid_gap_eV": -0.45, "growth_for_these_energies": {"favours_the_defect": "most", "chemical_potentials_from_elements_at_0_K_eV": {"Sc": -8.04, "Hf": -9.07}, "in_equilibrium_with": ["O₂ gas at 1000 K and 1 bar", "solid Sc₄Hf₃O₁₂ from the Materials Project"]}, "further_charges_may_be_stable": true}, "bader_charges": {"method": "Bader's partition of r²SCAN's density in our DFT code, on VASP's structures and spins, in units of e. They are usually much smaller than formal charges.", "by_the_cell's_charge": {"+1": {"guest": 2.15, "atom_that_it_replaces": 2.74, "nearest_neighbours": [{"element": "O", "count": 6, "mean_charge": -1.26, "in_the_perfect_crystal": -1.37}]}, "−1": {"guest": 2.13, "atom_that_it_replaces": 2.74, "nearest_neighbours": [{"element": "O", "count": 8, "mean_charge": -1.37, "in_the_perfect_crystal": -1.37}]}}}, "second_code": {"method": "Our DFT code repeated the stable states in r²SCAN as single points on VASP's structures and spins, with its own PAW files and its own energies of the elements. It then searched each for a lower electronic state, with the spin free and the atoms held. The structures, the band edges, any change in a larger supercell and any hydrogen-like estimate are taken from the first calculation, so those aren't checked.", "levels_above_valence_band": {"(+1/−1)": {"VASP_eV": 1.4, "dft_eV": 1.41, "difference_as_percent_of_the_gap": 0.3}}, "formation_energy_from_the_elements_in_mid_gap": {"dft_eV": 0.57, "difference_as_percent": -30.8}, "search_by_charge": {"+1": "It found no state more than 0.05 eV lower.", "−1": "It found no state more than 0.05 eV lower."}}}, "HSE06": {"method": {"name": "HSE06 supercell at one k-point, with the atoms relaxed from where r²SCAN left them after a search in PBEsol, and corrected for its size, with r²SCAN's changes of energy in a larger supercell of 144 atoms", "program": "Our DFT code, after the semilocal runs in VASP 6.6.1, with our own scripts for the search, the relaxations and the size correction", "known_error": "As it's run here, 22 levels of single acceptors were 0.12 eV from measured ones on average, or 29% of their mean depth. It gave no value for 2 more, which may be the harder ones. The tests of the method as it's run here weren't blind: the calculation, and our rules for which values count, were refined after results on those cases had been seen, though nothing was fitted to them."}, "values": {"host_band_gap_eV": 6.33, "stable_charges": [1, -1], "transition_levels": [{"charges": "+1/-1", "above_valence_band_eV": 1.56, "below_conduction_band_eV": 4.78}], "further_charges_may_be_stable": true}}, "DD-RSH-CAM": {"method": {"name": "DD-RSH-CAM supercell at one k-point, with the atoms relaxed from where r²SCAN left them after a search in PBEsol, and corrected for its size, with r²SCAN's changes of energy in a larger supercell of 144 atoms", "program": "Our DFT code, after the semilocal runs in VASP 6.6.1, with our own scripts for the search, the relaxations and the size correction", "known_error": "As it's run here, 20 levels of single acceptors were 0.53 eV from measured ones on average, or 122% of their mean depth, and mostly too deep. We count that as a miss. It gave no value for 4 more, which may be the harder ones. The tests of the method as it's run here weren't blind: the calculation, and our rules for which values count, were refined after results on those cases had been seen, though nothing was fitted to them."}, "values": {"host_band_gap_eV": 7.35, "stable_charges": [1, -1], "transition_levels": [{"charges": "+1/-1", "above_valence_band_eV": 2.23, "below_conduction_band_eV": 5.12}], "further_charges_may_be_stable": true}}}, "formation_energy_from_the_elements_in_mid_gap": {"about": "The guest comes from its element at 0 K, and any atom that it replaces returns to its own, so no compound limits their chemical potentials. The Fermi level is in the middle of HSE06's gap, and each method has its own lowest charge there. The elements have r²SCAN's structures and magnetic orders in each method, but for weak moments and moves worth under 0.05 eV, and any change that r²SCAN found in a larger supercell is added in each. Unless it's noted otherwise, the r²SCAN and rev-vdW-DF2 values are VASP's, shifted by our DFT code's difference from it on single points in r²SCAN. The HSE06 value comes from the same code and supercells as its levels, with no dispersion forces. The rev-vdW-DF2 value comes from single points in VASP on r²SCAN's structures and spins, at each charge within 0.5 eV of the lowest in r²SCAN. HSE06's and rev-vdW-DF2's formation energies haven't been checked against measurements. HSE06's value rests on elemental Hf and Sc, and a hybrid is poorly suited to a metal with partly filled d bands. The shift of VASP's values is 0.26 eV downwards.", "r²SCAN": {"program": "VASP, shifted towards our DFT code", "charge": -1, "energy_eV": 0.57}, "HSE06": {"program": "our DFT code", "charge": -1, "energy_eV": 0.56, "by_charge_with_fermi_level_at_valence_band_top_eV": {"+1": 0.61, "−1": 3.73}}, "rev-vdW-DF2": {"program": "VASP, shifted towards our DFT code", "charge": -1, "energy_eV": 0.42}, "agreement": {"on_the_sign": "they agree", "spread_eV": 0.15, "spread_as_percent_of_the_mean_size": 29}}, "explaining_quantities": {"about": "These are for the first supercell, and the charges that came out stable, except those whose energy is only an estimate. Each functional relaxes from the last one's structure, and stops once it's predicted to gain under 8 meV more (16 in r²SCAN, after its first step), so distances may be a few hundredths of an Å off its own minimum, or still the last one's. One k-point can split bonds that should be equal, by as much as 6% for a soft centre in a narrow gap, and so a splitting of that size doesn't show a real distortion. A guest's move off its site may be false too. Orbitals are Kohn–Sham ones at the supercell's one k-point, which misses the band edges, and count from that functional's own valence-band top with no correction for the cell's charge, so they aren't transition levels. The nearest atoms needn't all be bonded.", "host_band_edges_on_r²SCAN's_structure_with_the_mean_potentials_aligned": {"r²SCAN": {"valence_band_top_eV": 0.0, "conduction_band_bottom_eV": 5.25}, "HSE06": {"valence_band_top_eV": -0.68, "conduction_band_bottom_eV": 5.68}}, "host_static_permittivity_in_r²SCAN_principal_values": [16.7, 175.3, 175.3], "r²SCAN": {"moments_and_shares": "within VASP's atomic spheres", "nearest_atoms_of_the_replaced_atom_Å": {"O": [2.05, 2.05, 2.05, 2.05, 2.39, 2.39, 2.39, 2.39]}, "by_charge": {"+1": {"nearest_atoms_Å": {"O": [2.08, 2.15, 2.3, 2.41, 2.55, 2.6]}, "guest_off_its_site_Å": 0.17, "largest_move_of_a_host_atom_Å": 1.21, "the_cell's_moment_μB": 0, "highest_filled_orbital": {"eV": -0.01, "percent_on_the_guest": 0}, "lowest_empty_orbital": {"eV": 4.1, "percent_on_the_guest": 9}}, "-1": {"no_atom_moved_in_this_functional": true, "nearest_atoms_Å": {"O": [2.08, 2.08, 2.08, 2.08, 2.45, 2.46, 2.46, 2.46]}, "guest_off_its_site_Å": 0.0, "largest_move_of_a_host_atom_Å": 0.09, "the_cell's_moment_μB": 0, "highest_filled_orbital": {"eV": -0.07, "percent_on_the_guest": 0}, "lowest_empty_orbital": {"eV": 5.37, "percent_on_the_guest": 12}}}}, "HSE06": {"moments_and_shares": "Hirshfeld's and Voronoi's, in our DFT code", "nearest_atoms_of_the_replaced_atom_Å": {"O": [2.07, 2.38, 2.38, 2.38, 2.38]}, "by_charge": {"+1": {"nearest_atoms_Å": {"O": [2.07, 2.15, 2.29, 2.4, 2.53, 2.58]}, "guest_off_its_site_Å": 0.16, "largest_move_of_a_host_atom_Å": 1.26, "the_cell's_moment_μB": 0, "highest_filled_orbital": {"eV": 0.02, "percent_on_the_guest": 0}, "lowest_empty_orbital": {"eV": 6.02, "percent_on_the_guest": 11}}, "-1": {"nearest_atoms_Å": {"O": [2.08, 2.08, 2.08, 2.08, 2.43, 2.44, 2.44, 2.44]}, "guest_off_its_site_Å": 0.01, "largest_move_of_a_host_atom_Å": 0.08, "the_cell's_moment_μB": 0, "highest_filled_orbital": {"eV": -0.02, "percent_on_the_guest": 0}, "lowest_empty_orbital": {"eV": 6.56, "percent_on_the_guest": 4}}}}, "DD-RSH-CAM": {"moments_and_shares": "Hirshfeld's and Voronoi's, in our DFT code", "nearest_atoms_of_the_replaced_atom_Å": {"O": [2.38, 2.38, 2.38, 2.39]}, "by_charge": {"+1": {"nearest_atoms_Å": {"O": [2.05, 2.07, 2.15, 2.29, 2.4, 2.54, 2.59]}, "guest_off_its_site_Å": 0.17, "largest_move_of_a_host_atom_Å": 1.27, "the_cell's_moment_μB": 0, "highest_filled_orbital": {"eV": 0.0, "percent_on_the_guest": 0}, "lowest_empty_orbital": {"eV": 7.22, "percent_on_the_guest": 8}}, "-1": {"nearest_atoms_Å": {"O": [2.08, 2.08, 2.08, 2.08, 2.44, 2.44, 2.44, 2.45]}, "guest_off_its_site_Å": 0.01, "largest_move_of_a_host_atom_Å": 0.08, "the_cell's_moment_μB": 0, "highest_filled_orbital": {"eV": -0.02, "percent_on_the_guest": 0}, "lowest_empty_orbital": {"eV": 7.61, "percent_on_the_guest": 2}}}}}, "structure": {"host": {"relaxed_in": "r²SCAN", "relaxed_by": "our DFT code", "origin_choice": 2, "cell": {"a": 3.576, "c": 5.202}, "sites": [["Hf", "2a", 0.75, 0.25, 0.75], ["O", "4d", 0.25, 0.25, 0.0538]], "starting_structure": "a calculated one from the Materials Project"}, "defect_in_r²SCAN": {"supercell_vectors_Å": [[3.576, 7.153, -5.202], [3.576, 7.153, 5.202], [7.153, -3.576, -5.202]], "the_16_nearest_atoms_from_the_guest_by_charge_Å": {"+1": [["O", -0.11, 1.81, 0.98], ["O", 1.71, 0.08, -1.16], ["O", -0.17, -1.79, 1.04], ["O", -1.91, 0.06, -0.98], ["O", 1.78, -0.05, 1.46], ["O", -0.13, -1.8, -1.6], ["O", -2.03, 0.09, 1.54], ["O", -0.09, 2.02, -1.63], ["O", -1.9, 0.07, -2.47], ["Hf", 1.65, 1.72, 2.48], ["Hf", 3.47, 0.02, -0.05], ["Hf", 1.62, -1.59, -2.63], ["Hf", -0.17, -3.48, -0.09], ["Hf", 1.68, -1.8, 2.56], ["Hf", -0.08, 3.6, -0.05], ["Hf", -1.92, -1.71, 2.54]], "-1": [["O", 0.0, -1.79, 1.05], ["O", -1.79, 0.0, -1.06], ["O", 0.01, 1.79, 1.05], ["O", 1.8, 0.0, -1.06], ["O", -1.86, 0.0, 1.59], ["O", 1.87, 0.0, 1.59], ["O", 0.0, -1.87, -1.6], ["O", 0.0, 1.87, -1.6], ["Hf", -3.53, 0.01, 0.0], ["Hf", -0.01, -3.54, 0.0], ["Hf", 0.01, 3.54, 0.0], ["Hf", 3.54, -0.01, 0.0], ["Hf", -1.77, -1.78, 2.59], ["Hf", -1.78, 1.78, 2.59], ["Hf", 1.77, 1.78, 2.59], ["Hf", -1.78, -1.78, -2.59]]}}}, "notes": {"on all the methods": ["Charges from +1 to −1 were calculated, in a supercell of 60 atoms whose images lie 9.5 Å apart. There, at one mean-value k-point, away from Γ, VASP relaxed 41 defect structures with PBEsol, and then, with r²SCAN, the best at each charge that the defect held. A relaxation stops, often at its first step in the second functional, once it is predicted to gain under 4 meV more in the first or 8 meV in the second (16 after its first step), and that gain is counted. One that runs out of steps may have up to 50 meV left. The size correction (after Kumagai and Oba) uses a static permittivity of 17 to 175 by axis. Of the structures in PBEsol, 16 began from random distortions, at charges of +1 and −1, and eight of these came to no usable end. Where PBEsol left other forms near the best there, the lowest few were relaxed in r²SCAN too. Last, at +1, ten in PBEsol began with two of the host's O atoms joined, which led to a lower state at a charge of +1. That stage, with its finds carried to nearby charges, lowered the first supercell's own state by 0.10 eV at +1.", "The search didn't go past a charge of +1, at which two O are bonded to each other. Such a state can often take a further hole, so a higher charge may be stable.", "This Sc has no valence electron left to give once the defect's charge is −1, so at +1 the further holes are on the host's atoms.", "Only the nearest neighbours are listed, so longer bonds may be left out.", "Every value leaves out spin–orbit coupling, which in r²SCAN hardly changes the host's gap.", "The host was relaxed with its symmetry kept. On a coarser k-mesh that both codes took, VASP's gap with the supercell's PAW files differs from our DFT code's in HSE06 by −0.059 eV (−0.9%), and in DD-RSH-CAM by −0.156 eV (−2.1%). The conduction-band bottom is set by our DFT code's gap, so depths below it from VASP's cells would change by as much against VASP's own.", "DD-RSH-CAM's share of exact exchange comes from the electronic permittivity in r²SCAN, and wasn't made self-consistent. Fitted to the screening in the random-phase approximation on r²SCAN's bands, its inverse range is 1.53 Å⁻¹.", "The search can still miss a lower structure. In 91 settled defects of a random sample, twelve further random starting structures at each charge that they held lowered the least energy at some Fermi level by over 0.1 eV in 11, in r²SCAN's first supercell. The median of those falls was 0.4 eV (17% of the gap), and the largest 1.9 eV. Counting unstable charges too, 27 of 424 states fell by over 0.1 eV. This record's values include no such further random structures.", "At a charge of +1, the search's last stage replaced its earlier state, for a gain of under 0.5 eV. That earlier state could still be the lower in a larger supercell or a hybrid.", "To scale any error here, 0.1 eV is 1.6% of this crystal's gap in HSE06. The tests and other runs of ours that the methods' notes cite mostly used earlier builds of the programs."], "on r²SCAN": ["Aligned by the mean electrostatic potential, HSE06's valence-band top lies 0.68 eV below r²SCAN's, and its conduction-band bottom 0.43 eV above r²SCAN's, whose gap is 5.25 eV with the supercell's settings. Unless it is said below, a deep level stays put while those edges move, so its depth changes by that edge's shift.", "With r²SCAN, VASP also relaxed the states that are stable or nearly so in a larger supercell, of 144 atoms whose images lie 12.6 Å apart, and corrected them likewise. That changed their energies by −0.21 eV at +1, −0.14 eV at 0 and +0.02 eV at −1. The results include those changes, while the structures are the first cell's. Any other charge takes the change of the nearest one that was repeated. Counting from the valence-band top, the first cell alone gave (+1/−1) at 1.28 eV. A still larger cell might move (+1/−1) by up to as much again, either way.", "The level (+1/−1) takes more than one electron at once (negative U), and there the charge 0 lies 0.54 eV higher.", "Where Sc has a partly filled d or f shell, its levels are less sure, since r²SCAN misplaces such a shell.", "O₂ is taken as no richer than at 1000 K and 1 bar, and all else is at 0 K. With the Fermi level less than 0.06 eV above the valence-band top, or less than 3.63 eV below the conduction-band bottom, its energy is below zero, so it would form until it had pushed the Fermi level back.", "HSE06 often makes so wide a gap too narrow, by a few tenths of an eV or, in the widest, by over 2 eV, so levels may lie further from one edge or both than is given, and one just inside the true gap may be missed. The edges' error also passes into the formation energies of charged states, and of those with a shallow or localised carrier.", "The chemical potentials rest on energies at 0 K in r²SCAN, by our DFT code, of the elements, the host and any competing phases, each relaxed within its symmetry and searched for lower magnetic states in small cells. Those phases were picked from lists of known and predicted crystals by earlier calculations and learned potentials' estimates, so one may have been missed. Unmeasured cells that seem to be only the host with a little of the guest weren't counted.", "The potentials depend on a compound of which our lists have no measured structure. If it isn't really so stable, the defect would usually cost less."], "on HSE06": ["Our DFT code then relaxed the perfect cell and four of the defect's structures in HSE06, on the same lattice. The perfect cell's atoms moved by up to 0.02 Å, which gained 0.04 eV, and the defect's structures were given the same moves beforehand. The valence-band top and the gap of 6.33 eV are HSE06's by our DFT code for the crystal's own cell, whose atoms were relaxed likewise, but on a k-mesh and with its symmetry kept. That narrowed the gap by 0.03 eV.", "At each structure's end our DFT code searched for a lower electronic state, with the net spin free. The atoms were held in that search, so it can miss a state that is lower only once they have moved. For the states that count it found none more than 0.03 eV lower.", "With r²SCAN, VASP also relaxed the states that are stable or nearly so in a larger supercell, of 144 atoms whose images lie 12.6 Å apart, and corrected them likewise. That changed their energies by −0.21 eV at +1, −0.14 eV at 0 and +0.02 eV at −1. HSE06 wasn't run in that cell, and its energies at those charges are given the same changes. A still larger cell might move a level by up to as much again, either way. Any other charge takes the change of the nearest one that was repeated.", "As the Fermi level rises through the gap, the defect's charge goes from +1 to −1. (+1/−1) lies 1.56 eV above the valence-band top and 4.78 eV below the conduction-band bottom. It takes more than one electron at once (negative U), and there the charge 0 lies 0.77 eV higher.", "Counting from the valence-band top, the study from r²SCAN's energies, in HSE06's gap of 6.37 eV on r²SCAN's structure, has (+1/−1) at 1.40 eV.", "At a charge of −1, it has 8 O at 2.08 to 2.44 Å, where Hf had 8 O at 2.07 to 2.38 Å.", "The defect's own relaxation in HSE06 gained 0.06 eV at +1, 0.06 eV at 0 and 0.01 eV at −1.", "Where Sc has a partly filled d or f shell, its levels are less sure, since its starting structures and spins come from semilocal functionals, and a hybrid too can misplace such a shell.", "HSE06 often makes so wide a gap too narrow, by a few tenths of an eV or, in the widest, by over 2 eV, so levels may lie further from one edge or both than is given, and one just inside the true gap may be missed."], "on DD-RSH-CAM": ["Our DFT code then relaxed the perfect cell and four of the defect's structures in DD-RSH-CAM, on the same lattice. The perfect cell's atoms moved by up to 0.02 Å, which gained 0.02 eV, and the defect's structures were given the same moves beforehand. The valence-band top and the gap of 7.35 eV are DD-RSH-CAM's by our DFT code for the crystal's own cell, whose atoms were relaxed likewise, but on a k-mesh and with its symmetry kept. That narrowed the gap by 0.01 eV. DD-RSH-CAM's share of exact exchange falls from 100% at short range to 21% at long range, which is the inverse of the crystal's electronic permittivity, and is half way between at 0.3 Å. Where a band edge is made of d levels whose shell isn't full, DD-RSH-CAM's gap can be far too wide: by 1 to 3 eV in the monoxides from MnO to NiO (Liu et al., 2020, J. Phys.: Condens. Matter 32, 015502). In our tests it is 0.7 eV too wide in TiO₂, whose shell is empty, and in LiCoO₂, whose cobalt has no moment, it is 6.5 eV where HSE06 gives 4.2.", "At each structure's end our DFT code searched for a lower electronic state, with the net spin free. The atoms were held in that search, so it can miss a state that is lower only once they have moved. For the states that count it found none more than 0.03 eV lower.", "With r²SCAN, VASP also relaxed the states that are stable or nearly so in a larger supercell, of 144 atoms whose images lie 12.6 Å apart, and corrected them likewise. That changed their energies by −0.21 eV at +1, −0.14 eV at 0 and +0.02 eV at −1. DD-RSH-CAM wasn't run in that cell, and its energies at those charges are given the same changes. A still larger cell might move a level by up to as much again, either way. Any other charge takes the change of the nearest one that was repeated.", "As the Fermi level rises through the gap, the defect's charge goes from +1 to −1. (+1/−1) lies 2.23 eV above the valence-band top and 5.12 eV below the conduction-band bottom. It takes more than one electron at once (negative U), and there the charge 0 lies 0.73 eV higher.", "Counting from the valence-band top, the study from r²SCAN's energies, in HSE06's gap of 6.4 eV, has (+1/−1) at 1.40 eV. That puts (+1/−1) 4.97 eV below HSE06's conduction-band bottom.", "At a charge of −1, it has 8 O at 2.08 to 2.45 Å, where Hf had 8 O at 2.07 to 2.38 Å. At a charge of +1, it has 7 O at 2.05 to 2.54 Å, where Hf had 8 O at 2.07 to 2.38 Å (of which 1 O is now 2.59 Å away), and one O atom has moved 1.3 Å towards the defect's site, and two O have formed a bond of 1.42 Å.", "The defect's own relaxation in DD-RSH-CAM gained 0.08 eV at +1, 0.14 eV at 0 and 0.01 eV at −1.", "Where Sc has a partly filled d or f shell, its levels are less sure, since its starting structures and spins come from semilocal functionals, and a hybrid too can misplace such a shell."]}, "run_times": ["HSE06 single point, with a search for lower states, in our DFT code (60 atoms): 285 s on 8 vCPUs (AMD EPYC).", "HSE06 relaxation, with a search for lower states, in our DFT code, 5 runs (60 atoms): 189 to 1,650 s each on 8 vCPUs (AMD EPYC, Intel Xeon).", "HSE06 band edges of the host in our DFT code (6 atoms): 10 s on 16 vCPUs (AMD EPYC).", "HSE06 relaxation of the host's own cell in our DFT code (6 atoms): 26 s on 8 vCPUs (Intel Xeon).", "HSE06 band edges of the host in our DFT code (6 atoms): 33 s on 8 vCPUs (Intel Xeon).", "DD-RSH-CAM single point, with a search for lower states, in our DFT code (60 atoms): 470 s on 8 vCPUs (AMD EPYC).", "DD-RSH-CAM relaxation, with a search for lower states, in our DFT code, 5 runs (60 atoms): 292 to 5,202 s each on 8 vCPUs (AMD EPYC, Intel Xeon).", "DD-RSH-CAM band edges of the host in our DFT code (6 atoms): 11 s on 16 vCPUs (AMD EPYC).", "DD-RSH-CAM relaxation of the host's own cell in our DFT code (6 atoms): 35 s on 8 vCPUs (AMD EPYC).", "DD-RSH-CAM band edges of the host in our DFT code (6 atoms): 24 s on 8 vCPUs (AMD EPYC).", "HSE06 single point of a reference in our DFT code, 2 runs (2 atoms): 34 to 61 s each on 8 vCPUs (AMD EPYC).", "r²SCAN single point, with a search for lower states, in our DFT code, 3 runs (60 atoms): 37 to 119 s each on 8 vCPUs (AMD EPYC, Intel Xeon).", "r²SCAN single point of a reference in our DFT code, 2 runs (2 atoms): 7 to 11 s each on 8 vCPUs (AMD EPYC)."]}